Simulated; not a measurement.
{"formula": "Mg3Ni9GeC2", "space_group": "P-3m1", "property": "plasma frequency and Fermi velocity", "method": {"name": "r²SCAN", "program": "The DFT code and BoltzTraP2 26.3.1", "known_error": "In our tests on 28 metals, its plasma frequencies missed the measured ones by 13% in the median and were mostly too high, most of all in the magnets Fe and FeSn, at 1.7 and 2.6 times the measured."}, "notes": ["BoltzTraP2 interpolated the bands from 949 irreducible k-points. The sums over the Fermi surface are at 300 K, without spin–orbit coupling. The plasma frequency is Drude's, unscreened. All electrons are taken to have one mean free path λ, which isn't calculated. Correlations that make electrons heavier are left out."], "structure": {"cell": {"a": 5.133, "c": 8.017}, "sites": [["Mg", "1a", 0, 0, 0], ["Mg", "2d", "1/3", "2/3", 0.3982], ["Ni", "3e", 0.5, 0, 0], ["Ni", "6i", 0.1633, 0.8367, 0.7275], ["Ge", "1b", 0, 0, 0.5], ["C", "2d", "1/3", "2/3", 0.8556]], "relaxed_in": "r²SCAN", "starting_structure": "a calculated one from the Alexandria database"}, "values": {"plasma_frequency_eV": 2.74, "rms_fermi_velocity_1e5_m_per_s": 3.8, "resistivity_times_mean_free_path_1e-16_ohm_m2": 26.8, "lowest_plasma_frequency_eV": 2.6, "highest_plasma_frequency_eV": 2.8, "resistivity_times_mean_free_path_along_best_axis_1e-16_ohm_m2": 25.1, "resistivity_times_mean_free_path_along_worst_axis_1e-16_ohm_m2": 31.0}, "ground_state": {"method": "r²SCAN", "program": "dft", "energy_above_hull_meV_per_atom": 81, "magnetic_order": "none"}, "notes_on_the_results": {"notes": ["The plasma frequency is 2.80 eV in the ab plane and 2.60 along c, with a root mean square of 2.74. On their own k-mesh, these sums have 0.24 states per eV and atom at the Fermi level.", "The resistivity times λ is 25.1 × 10⁻¹⁶ Ω m² in the ab plane and 31.0 along c, with a harmonic mean of 26.8."]}, "run_times": {"this_property": ["r²SCAN single point with band energies, 8 runs (15 atoms, 288 k-points): from 8 s (bands at 54 k-points) to 83 s (bands at 348 k-points) on 16 vCPUs, summing to 4.6 min.", "BoltzTraP2, band interpolation and Boltzmann transport, 4 runs (15 atoms, 9 bands): from 2 s (54 irreducible k-points) to 8 s (949 irreducible k-points) on 4 vCPUs (AMD EPYC), summing to 19 s.", "Together these used 75 vCPU-minutes."]}}